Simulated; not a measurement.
{"material": "amorphous Si₅₅B₂₃Al₂₂ oxynitride with 50% N", "nominal_atomic_percent": {"Al": 9.09, "B": 9.5, "N": 29.34, "O": 29.34, "Si": 22.73}, "how_its_cells_were_made": "The learned potential PET-MAD-S 1.6 cooled 6 melts of about 100 atoms (starting temperature 3900 to 4300 K) at 110 to 120 K/ps, with its pressure corrected to DFT's, to 45% of their starting temperature, and then to 300 K in a few ps. VASP, in r²SCAN+rVV10 without spin, then relaxed each glass's atoms and volume at 0 K. Springs kept the hot anions from pairing. So fast a quench leaves more disorder than a real glass has, and the composition may really crystallise or unmix.", "caution": "Some of these results are doubtful; see the notes after them.", "cell": "Number 6 of 6. One cell's values scatter about the glass's.", "atoms_in_the_cell": {"Al": 10, "B": 9, "N": 29, "O": 29, "Si": 22}, "structure": {"method": "A learned potential's quench, last relaxed in r²SCAN+rVV10 by our DFT code.", "cubic_cell_side_angstrom": 10.359, "positions_angstrom": {"Al": [[9.18, 1.68, 4.54], [0.83, 1.67, 9.25], [3.38, 2.11, 7.25], [8.81, 5.66, 7.98], [8.57, 2.63, 7.26], [7.31, 0.74, 2.62], [7.09, 4.8, 0.53], [3.63, 1.56, 10.29], [7.0, 9.15, 4.84], [8.86, 6.72, 1.1]], "B": [[8.77, 4.47, 5.24], [1.44, 2.13, 4.72], [9.81, 0.55, 7.01], [7.13, 7.5, 7.12], [2.34, 4.32, 5.38], [8.7, 6.86, 5.59], [1.72, 0.2, 6.14], [9.09, 0.92, 0.35], [9.41, 6.0, 3.59]], "N": [[4.41, 7.91, 2.03], [6.2, 3.55, 4.6], [7.85, 7.91, 5.93], [10.01, 6.62, 2.47], [8.55, 4.89, 3.84], [5.86, 0.02, 1.66], [7.79, 7.05, 8.36], [6.59, 9.14, 9.51], [0.18, 5.76, 8.62], [5.76, 7.58, 7.26], [6.47, 0.69, 4.47], [7.81, 1.08, 0.56], [6.75, 2.32, 7.24], [0.78, 9.18, 2.01], [2.6, 1.11, 8.73], [2.18, 7.28, 3.79], [1.13, 7.51, 6.84], [4.98, 5.98, 3.45], [1.31, 8.9, 9.38], [9.16, 8.32, 0.26], [4.27, 3.52, 8.21], [4.48, 1.56, 5.84], [3.98, 8.9, 8.28], [0.58, 1.29, 3.96], [8.87, 5.1, 0.31], [3.48, 10.14, 0.47], [0.66, 10.13, 6.89], [9.06, 3.19, 5.61], [0.01, 0.61, 0.18]], "O": [[6.98, 6.53, 1.41], [2.83, 5.79, 8.52], [8.88, 3.93, 8.39], [1.71, 3.44, 4.51], [4.12, 3.49, 2.9], [8.16, 2.27, 3.16], [5.08, 6.47, 9.48], [0.47, 8.87, 4.38], [8.86, 10.31, 3.33], [3.87, 10.34, 3.35], [6.51, 4.0, 9.47], [9.26, 9.18, 8.18], [3.68, 4.54, 5.28], [4.26, 4.57, 0.32], [2.6, 9.64, 5.62], [9.83, 1.54, 7.99], [2.79, 2.65, 0.96], [9.73, 6.74, 4.73], [1.92, 1.62, 5.99], [6.65, 3.92, 1.94], [6.82, 8.21, 3.39], [0.68, 3.29, 9.8], [8.51, 5.54, 6.21], [8.87, 0.67, 6.05], [5.43, 1.5, 9.65], [3.45, 7.33, 5.92], [5.15, 9.25, 5.47], [1.6, 4.86, 6.38], [2.67, 5.44, 2.03]], "Si": [[4.15, 5.08, 9.14], [6.1, 2.13, 5.63], [8.2, 8.44, 9.23], [0.16, 10.16, 3.33], [4.8, 4.39, 4.08], [6.39, 0.26, 0.08], [1.49, 5.97, 7.61], [0.72, 7.79, 3.05], [4.72, 0.32, 4.69], [5.92, 7.16, 2.56], [7.41, 3.72, 3.32], [4.33, 9.65, 1.88], [9.99, 4.46, 9.6], [5.83, 2.87, 8.57], [2.03, 8.01, 5.38], [4.42, 8.35, 6.67], [0.48, 8.73, 7.85], [3.47, 6.66, 2.83], [3.38, 4.02, 1.56], [2.85, 9.72, 9.29], [5.38, 7.96, 8.89], [0.24, 9.25, 0.37]]}}, "density": {"method": "The volume that VASP's r²SCAN+rVV10 gave after the learned potential's quench.", "known_error": "It was 4% from the measured density (root mean square) in 45 oxide glasses and dense films.", "g_per_cm3": 2.77}, "thermal_conductivity": {"method": "Calculated by the harmonic theory of Allen and Feldman, in r²SCAN+rVV10 without spin, by our plane-wave PAW DFT code. That relaxed the cell's atoms again at its volume, to 0.003 eV/Å, and found its force constants by perturbation theory, at 500 eV and Γ. They were interpolated to 4×4×4 wavevectors, with the long-ranged forces of the Born charges. A mode's diffusivity sums its couplings to the others by the heat flux, and we gave that sum's delta function a Gaussian's standard deviation of 1.8 meV, which is four spacings of the lower half of the modes. The modes have Bose–Einstein statistics, and the structure is frozen at every temperature. Anharmonicity, the long free paths of sound waves, any electrons' heat and a film's interfaces are left out.", "known_error": "It usually reads low, and it failed its check on films. For about 55 bulk oxide glasses at room temperature, it gave a median 0.8 of the measured value, and 0.65 to 1.1 for eight in ten. About a quarter of those were measured as diffusivities, which we multiplied by our own heat capacities. For 19 oxide and nitride films the median was 0.8 too, but that range was 0.5 to 1.6, and it predicted the changes between one laboratory's films no better than assuming none. In–Zn and In–Ga–Zn oxides read 0.45 to 0.75, and no oxide of Hf or Zr could be checked. Other temperatures are nearly unchecked, and the cold values can be much lower still, as Si₃N₄'s was at 100 K.", "at_300_k_w_per_m_k": 1.14, "along_x_y_and_z_at_300_k_w_per_m_k": [1.11, 1.12, 1.2], "by_temperature_w_per_m_k": {"100 K": 0.446, "150 K": 0.698, "200 K": 0.89, "250 K": 1.03, "300 K": 1.14, "400 K": 1.29, "500 K": 1.38, "600 K": 1.44}}, "dielectric_response": {"method": "Perturbation theory in r²SCAN+rVV10 by our DFT code, on a shifted 2×2×2 mesh, with the ions' part from the harmonic modes at Γ. One soft mode can dominate that part in a cell.", "known_error": "These weren't themselves checked against measurements. In 356 oxide cells both constants were a median 2% above those of a method in VASP, whose static constant erred by about 25% against measured oxides. That one was 1.6 to 1.8 times too high for five of nine films with much La or Zr, and only 0.4 to 0.6 of the four highest measured constants, those of Nb₂O₅, SrTa₂O₆, LaLuO₃ and a bismuth borate.", "electronic_dielectric_constant": 3.24, "static_dielectric_constant": 7.12, "mean_born_charges_e": {"Al": 2.8, "B": 2.14, "N": -2.2, "O": -1.89, "Si": 3.25}}, "notes_on_the_results": {"caution": ["In this cell, as last relaxed in r²SCAN+rVV10 by our DFT code, boron has only two neighbours within 2 Å at 1 of 9 sites. The learned potential's fast quench often leaves such atoms, which a real glass needn't have. In r²SCAN+rVV10, cells with them typically have a harmonic mode at 1,800 to 2,100 cm⁻¹, which cells without them lack."]}, "run_times": ["r²SCAN+rVV10 relaxation, perturbation theory with a field and Allen–Feldman sums in our DFT code (99 atoms): 317 s on 16 vCPUs (AMD EPYC)."]}